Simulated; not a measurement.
{"formula": "Li2TmScSe4", "space_group": "P2/m", "property": "Bader charges", "method": {"name": "r²SCAN, with Bader's analysis of the density", "program": "our DFT code", "known_error": "In our tests on ten compounds of lanthanides with 4f in the core, our DFT code's charge on the lanthanide was 0.03 to 0.08 e higher than VASP's, and no other element's differed by more."}, "notes": ["A Bader charge is not an oxidation state: in a salt it's usually smaller, and in an alloy it also counts how the atoms share the space.", "Our own script averages the atoms' charges, and gives any maximum of the density on a bond between two like atoms of a non-metal or metalloid to those atoms.", "The remaining notes are on the crystal's structure and ground state.", "Tm is calculated as trivalent, with its 4f electrons held in the core, so their moment and levels are left out. Its PAW file is pslibrary's, regenerated with an added f projector that was set by agreement with VASP.", "Tm's empty 4f level may really lie below the conduction band, and narrow the gap.", "The gap in r²SCAN is typically 20 to 30% too narrow, by our tests."], "structure": {"cell": {"a": 6.811, "b": 3.933, "c": 6.822, "beta": 109.43}, "sites": [["Li", "1a", 0, 0, 0], ["Li", "1e", 0.5, 0.5, 0], ["Tm", "1f", 0, 0.5, 0.5], ["Sc", "1g", 0.5, 0, 0.5], ["Se", "2m", 0.2566, 0, 0.7471], ["Se", "2n", 0.2599, 0.5, 0.2574]], "relaxed_in": "r²SCAN", "starting_structure": "a calculated one from the Alexandria database"}, "values": {"mean_charges_e": {"Li": 0.91, "Tm": 1.9, "Sc": 1.82, "Se": -1.38}, "mean_basin_volumes_Å3": {"Li": 4.0, "Tm": 14.7, "Sc": 10.8, "Se": 34.7}}, "ground_state": {"method": "r²SCAN", "program": "our DFT code", "energy_above_hull_meV_per_atom": 5, "magnetic_order_without_4f_moments": "none"}, "run_times": {"this_property": ["Our DFT code, r²SCAN single point with Bader charges (8 atoms, 240 k-points): 11 s on 4 vCPUs (AMD EPYC)."]}}